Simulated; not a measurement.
{"material": "amorphous ZrO₂", "defect": "interstitial Mg", "method": "These results are calculated by density functional theory, in the hybrid HSE06 unless a key names another functional. The film is modelled by 6 periodic cells, with no surface, which were chosen from 12 for a low energy and a wide gap. First the learned potential PET-MAD-S 1.6 quenched them from the melt at about 70 K/ps, with springs to keep hot anions from pairing. r²SCAN then aged each by keeping whichever of over 100 local disturbances lowered it, and r²SCAN+rVV10 relaxed it to zero stress. Plain r²SCAN then relaxed its atoms once more. Each site is a random hollow of a cell. The film only relaxes about the defect, and isn't melted or annealed with it, so an impurity that was there during growth may be bonded otherwise. The search can move the defect by a bond or more, and to another place at each charge. Our plane-wave PAW DFT code relaxed each charge at fixed volume and spin, first in r²SCAN (500 eV) from distorted starts and from the neighbouring charges' structures, and then in HSE06 (450 eV) from the best of those, at Γ. Spin–orbit coupling and zero-point motion are left out. Charged cells have Kumagai and Oba's correction, and vertical levels that of Gake et al., both in our own code, with the film's dielectric constants from perturbation theory in r²SCAN, at Γ in one to three of its cells.", "known_error": "In our tests, mostly on vacancies, H and main-group guests in oxides and nitrides, a site's thermodynamic level in HSE06 moved by 0.05 eV in VASP at the same structures (root mean square), by 0.2 in a cell four times as large, and by 0.2 with 60% more starts, which moved a mean of six sites by 0.1. Most hardly moved, and a few by 1 eV or more. Those starts moved HSE06's vertical levels by 0.4 eV, and formation energies in both HSE06 and r²SCAN by 0.2, apart from two sites in Si₃N₄. Where we compared them, HSE06's gaps of such cells lay from about 1.5 eV under measured ones (SiO₂ and AlN) to about 1 over (Nb₂O₅), so whether a level near an edge is in a real film's gap isn't settled.", "check_against_measurements": "In HSE06, eleven vertical levels in amorphous oxides were 0.9 eV from measured absorption, photoemission and detrapping energies (root mean square), which misses our bar of 0.6, though an absorption also has the attraction that these leave out. The error in a change was 1.2 eV, against 2.1 for predicting none. HSE06's thermodynamic levels in two silicate glasses failed against redox potentials in melts: under 80% of pairs were in order, and changes were worse than predicting none. A melt compensates each charge and these cells don't, and the errors follow the defect's charge, by about 1 eV for each unit.", "definitions": "A level is the Fermi level at which two relaxed charges are equal in energy, whatever barrier lies between them. A vertical level keeps the atoms of its first charge, and has no attraction between electron and hole. Each method's edges are its own highest filled and lowest empty levels of the same cell with nothing added. They can be tail states, and they and the film's own traps can lie on the miscoordinated atoms that a fast quench leaves. U is the level at which a charge gains an electron less that at which it loses one. It is given only at sites where every carrier is on or beside the defect, and the spin on the Mg changes in both steps with no bond between anions made or broken, so its mean needn't be the difference of the mean levels. A carrier counts as spread if under about half of it lies in a sphere of 15 atoms' volume. So small a cell can't hold a shallow, hydrogen-like state. A state with no unpaired electron is spin-restricted. Each method has its own state of each charge, which is the lowest that it found, except that one with a spread carrier has to be 0.7 eV lower to count, and one with a carrier trapped elsewhere 0.5 eV. Charges that weren't tried can be lower, as the film itself can trap further carriers. A bond is any contact within 0.45 Å of the covalent radii's sum that no third atom bridges at over 80°. Formation energies have the Fermi level at the method's own valence edge, and exchange atoms with hcp Mg. They leave out what the glass itself gained, where undoing the defect shows a gain. If the Mg held all the change, its formal valence would be the charge. An atom's spin or share is that in its Voronoi cell.", "charges_tried": ["+2", "+1", "0"], "site": "2 of 6", "place_angstrom": [8.34, 7.82, 9.37], "the_host_cells_atoms_by_number_of_bonds_in_r2scan": {"O": {"2": 3, "3": 43, "4": 26}, "Zr": {"5": 1, "6": 15, "7": 16, "8": 4}}, "structure_before_relaxing_made_from_the_r2scan_host": {"lattice_angstrom": [[10.861, 0.151, -0.11], [0.15, 10.76, 0.045], [-0.113, 0.045, 11.464]], "positions_angstrom": {"O1": [0.73, 4.31, 7.29], "O2": [6.19, 6.11, 2.67], "O3": [8.78, 1.59, 7.95], "O4": [4.35, 8.71, 2.46], "O5": [4.2, 3.57, 3.59], "O6": [9.13, 3.8, 9.23], "O7": [7.6, 9.47, 9.8], "O8": [1.07, 7.69, 3.89], "O9": [5.86, 8.81, 6.15], "O10": [7.68, 1.45, 10.52], "O11": [7.83, 4.8, 4.19], "O12": [6.76, 4.52, 10.33], "O13": [4.13, 9.44, 11.27], "O14": [4.54, 1.29, 11.32], "O15": [1.92, 7.58, 10.97], "O16": [0.41, 2.26, 9.18], "O17": [2.06, 2.89, 0.31], "O18": [6.11, 3.83, 1.19], "O19": [1.89, 5.22, 5.14], "O20": [6.24, 3.5, 5.52], "O21": [0.19, 0.56, 0.43], "O22": [4.6, 7.07, 7.99], "O23": [7.41, 7.14, 4.8], "O24": [0.77, 10.2, 3.79], "O25": [3.66, 10.44, 4.67], "O26": [0.07, 10.2, 6.84], "O27": [3.08, 10.4, 7.68], "O28": [3.69, 4.33, 6.91], "O29": [3.76, 1.9, 5.94], "O30": [10.2, -0.07, 9.42], "O31": [2.92, 2.02, 8.66], "O32": [1.68, 2.32, 4.25], "O33": [6.6, 6.89, 9.81], "O34": [0.8, 1.76, 6.66], "O35": [5.22, 6.02, 5.3], "O36": [10.17, 5.62, 4.28], "O37": [10.24, 1.79, 2.98], "O38": [8.07, 9.63, 7.39], "O39": [2.84, 6.3, 2.16], "O40": [9.06, 10.29, 1.9], "O41": [8.75, 6.04, 10.92], "O42": [6.71, 9.46, 3.83], "O43": [2.85, 5.44, 9.22], "O44": [2.15, 10.86, 10.16], "O45": [7.63, 2.49, 3.04], "O46": [9.8, 7.99, 6.16], "O47": [0.65, 5.04, 10.47], "O48": [8.58, 4.92, 1.79], "O49": [0.96, 8.74, 9.03], "O50": [7.55, 6.92, 7.42], "O51": [1.6, 6.89, 7.17], "O52": [6.26, 4.65, 7.89], "O53": [5.37, 1.07, 2.92], "O54": [9.03, 4.99, 6.86], "O55": [10.57, 6.73, 1.85], "O56": [10.1, 6.87, 8.51], "O57": [10.09, 3.06, 0.39], "O58": [6.09, 0.96, 6.67], "O59": [9.24, 8.35, 3.64], "O60": [0.41, 4.04, 2.4], "O61": [6.71, 10.44, 1.16], "O62": [7.72, 7.58, 1.28], "O63": [10.16, 8.82, 0.2], "O64": [8.83, 10.87, 4.72], "O65": [4.8, 6.33, 11.43], "O66": [9.67, 2.81, 5.3], "O67": [4.3, 3.73, 10.22], "O68": [3.55, 7.81, 4.91], "O69": [1.77, 8.99, 1.58], "O70": [2.76, 0.76, 2.15], "O71": [5.67, 1.89, 8.96], "O72": [5.43, 10.08, 8.53], "Zr73": [6.92, 5.76, 0.53], "Zr74": [5.48, 7.71, 4.08], "Zr75": [2.1, 3.29, 6.04], "Zr76": [3.45, 6.35, 6.39], "Zr77": [9.7, 1.86, 10.3], "Zr78": [2.2, 3.52, 9.95], "Zr79": [5.98, 2.73, 10.94], "Zr80": [10.01, 8.99, 7.95], "Zr81": [4.66, 10.47, 6.44], "Zr82": [8.51, 6.56, 3.11], "Zr83": [-0.11, 6.03, 6.3], "Zr84": [7.44, 0.43, 2.96], "Zr85": [0.94, 1.93, 1.68], "Zr86": [8.24, 5.58, 8.99], "Zr87": [4.92, 5.52, 9.45], "Zr88": [8.14, 9.26, 0.3], "Zr89": [8.09, 9.03, 5.37], "Zr90": [9.41, 3.56, 3.41], "Zr91": [4.7, 10.61, 1.38], "Zr92": [6.38, 8.25, 8.31], "Zr93": [7.22, 0.53, 8.55], "Zr94": [1.25, 6.65, 9.27], "Zr95": [5.25, 2.88, 7.09], "Zr96": [7.05, 5.39, 6.02], "Zr97": [2.51, 9.1, 3.61], "Zr98": [10.63, 8.91, 2.32], "Zr99": [10.33, 5.08, 0.46], "Zr100": [10.6, 0.93, 4.9], "Zr101": [3.9, 0.38, 9.58], "Zr102": [9.94, 3.18, 7.4], "Zr103": [0.9, 9.53, 11.03], "Zr104": [3.56, 7.54, 0.77], "Zr105": [1.12, 0.43, 8.23], "Zr106": [6.09, 3.96, 3.24], "Zr107": [1.28, 5.77, 3.23], "Zr108": [3.61, 1.68, 3.81], "Mg109": [8.34, 7.82, 9.37]}}, "gap_in_hse06_ev": 5.35, "gap_in_r2scan_ev": 4.2, "levels": [{"charges": "+2/+1", "above_valence_edge_in_hse06_ev": 4.31, "below_conduction_edge_in_hse06_ev": 1.04, "above_valence_edge_in_r2scan_ev": 3.42, "notes_on_hse06": ["Here a carrier lies mainly on the film's atoms beyond the defect's first neighbours at charge +1, in a trap that the film has anyway or that the defect made."]}, {"charges": "+1/0", "above_valence_edge_in_hse06_ev": 4.52, "below_conduction_edge_in_hse06_ev": 0.83, "above_valence_edge_in_r2scan_ev": 3.72, "notes_on_hse06": ["Here a carrier lies mainly on the film's atoms beyond the defect's first neighbours at charge +1 and 0, in a trap that the film has anyway or that the defect made."]}], "states_in_hse06": [{"charge": "+2", "unpaired_electrons": 0, "lowest_of_the_charges_tried_at_fermi_levels": "below 4.31 eV", "formation_energy_in_r2scan_ev": -6.14, "correction_included_in_hse06_ev": 0.48, "bonds_of_the_added_Mg": "O at 1.89, O at 1.97, O at 2.03, O at 2.04, O at 2.06 Å", "unpaired_electrons_tried_in_either_method": [0], "starts": {"HSE06": 2, "r²SCAN": 9}, "largest_force_ev_per_angstrom": 0.01, "relaxed_positions_of_atoms_that_moved_over_0.15_angstrom": {"O2": [6.42, 6.64, 2.51], "O7": [8.26, 9.26, 9.62], "O9": [5.71, 8.76, 6.23], "O10": [7.81, 1.03, 10.58], "O11": [7.67, 4.72, 4.07], "O13": [4.05, 9.5, 11.39], "O27": [3.25, 10.4, 7.75], "O30": [10.41, -0.01, 9.39], "O31": [3.09, 2.09, 8.64], "O41": [8.74, 5.83, 10.85], "O42": [6.69, 9.51, 4.0], "O45": [7.78, 2.36, 3.03], "O53": [5.44, 1.32, 3.07], "O56": [10.0, 7.09, 8.85], "O58": [5.99, 0.93, 6.8], "O61": [6.66, 10.49, 1.33], "O62": [7.84, 7.85, 0.64], "O63": [10.24, 8.93, 0.14], "O71": [5.8, 1.93, 9.07], "O72": [5.66, 9.99, 8.9], "Zr73": [6.95, 5.94, 0.5], "Zr79": [5.86, 2.84, 11.06], "Zr80": [9.97, 9.1, 8.07], "Zr86": [8.09, 5.4, 8.89], "Zr88": [8.19, 9.84, 0.23], "Zr89": [8.24, 8.96, 5.36], "Zr92": [6.35, 8.17, 8.19], "Zr103": [1.07, 9.58, 11.0], "Zr106": [6.06, 3.49, 3.31], "Mg109": [9.09, 7.66, 10.57]}}, {"charge": "+1", "unpaired_electrons": 1, "carriers": "some trapped elsewhere in the film", "lowest_of_the_charges_tried_at_fermi_levels": "above 4.31 eV and below 4.52 eV", "formation_energy_in_r2scan_ev": -2.72, "correction_included_in_hse06_ev": 0.23, "bonds_of_the_added_Mg": "O at 1.95, O at 2.01, O at 2.01, O at 2.04, O at 2.26 Å", "atoms_with_most_spin": [{"atom": "Zr88", "spin": 0.48, "from_the_added_atom_angstrom": 2.8, "bonds": "O at 2.04, O at 2.16, O at 2.18, O at 2.19, O at 2.21, O at 2.43, O at 2.52 Å"}, {"atom": "Zr77", "spin": 0.24, "from_the_added_atom_angstrom": 5.2, "bonds": "O at 1.98, O at 2.05, O at 2.12, O at 2.16, O at 2.16, O at 2.45, O at 2.58 Å"}], "other_minima": [{"uncorrected_energy_over_this_in_hse06_ev": 0.12, "unpaired_electrons": 1}, {"uncorrected_energy_over_this_in_hse06_ev": 0.27, "unpaired_electrons": 1}], "unpaired_electrons_tried_in_either_method": [1], "starts": {"HSE06": 4, "r²SCAN": 18}, "largest_force_ev_per_angstrom": 0.019, "relaxed_positions_of_atoms_that_moved_over_0.15_angstrom": {"O1": [0.7, 4.32, 7.12], "O7": [8.09, 9.45, 9.78], "O16": [0.45, 2.32, 9.04], "O21": [0.11, 0.42, 0.58], "O26": [-0.05, 10.26, 6.99], "O30": [10.18, 0.04, 9.56], "O32": [1.8, 2.47, 4.13], "O33": [6.71, 7.0, 9.8], "O40": [9.19, 10.33, 2.1], "O41": [8.71, 5.9, 10.95], "O46": [9.8, 7.98, 6.36], "O56": [9.89, 7.07, 8.9], "O61": [6.92, 10.66, 1.11], "O62": [7.79, 7.37, 1.3], "Zr73": [6.87, 5.67, 0.64], "Zr77": [9.71, 2.07, 10.14], "Zr80": [9.83, 9.07, 8.2], "Zr88": [8.86, 10.55, 0.1], "Zr91": [4.9, 10.6, 1.36], "Mg109": [8.45, 7.84, 10.97]}}, {"charge": "0", "unpaired_electrons": 2, "carriers": "some trapped elsewhere in the film", "lowest_of_the_charges_tried_at_fermi_levels": "above 4.52 eV", "formation_energy_in_r2scan_ev": 1.0, "bonds_of_the_added_Mg": "O at 1.95, O at 2.01, O at 2.02, O at 2.04, O at 2.31 Å", "atoms_with_most_spin": [{"atom": "Zr88", "spin": 0.48, "from_the_added_atom_angstrom": 2.8, "bonds": "O at 2.03, O at 2.16, O at 2.18, O at 2.20, O at 2.20, O at 2.45, O at 2.51 Å"}, {"atom": "Zr81", "spin": 0.29, "from_the_added_atom_angstrom": 6.5, "bonds": "O at 2.02, O at 2.06, O at 2.07, O at 2.13, O at 2.27, O at 2.38 Å"}, {"atom": "Zr101", "spin": 0.28, "from_the_added_atom_angstrom": 5.9, "bonds": "O at 2.05, O at 2.05, O at 2.08, O at 2.12, O at 2.21, O at 2.31 Å"}, {"atom": "Zr77", "spin": 0.24, "from_the_added_atom_angstrom": 5.3, "bonds": "O at 1.98, O at 2.04, O at 2.12, O at 2.16, O at 2.16, O at 2.42, O at 2.56 Å"}], "other_minima": [{"uncorrected_energy_over_this_in_hse06_ev": 0.05, "unpaired_electrons": 0}], "unpaired_electrons_tried_in_either_method": [0, 2], "starts": {"HSE06": 2, "r²SCAN": 35}, "largest_force_ev_per_angstrom": 0.032, "relaxed_positions_of_atoms_that_moved_over_0.15_angstrom": {"O2": [6.21, 5.95, 2.68], "O5": [4.29, 3.48, 3.5], "O7": [8.12, 9.42, 9.77], "O13": [4.12, 9.33, 11.42], "O18": [6.18, 3.69, 1.19], "O21": [0.12, 0.44, 0.56], "O26": [-0.11, 10.22, 6.97], "O30": [10.19, 0.04, 9.56], "O31": [2.93, 2.22, 8.49], "O32": [1.8, 2.48, 4.19], "O40": [9.19, 10.32, 2.07], "O41": [8.69, 5.87, 10.94], "O46": [9.79, 7.94, 6.36], "O56": [9.87, 7.08, 8.94], "O61": [6.91, 10.67, 1.08], "O62": [7.8, 7.37, 1.28], "Zr73": [6.86, 5.66, 0.63], "Zr74": [5.43, 7.79, 4.22], "Zr77": [9.7, 2.07, 10.14], "Zr80": [9.8, 9.05, 8.22], "Zr88": [8.87, 10.53, 0.07], "Zr91": [4.87, 10.6, 1.29], "Zr92": [6.27, 8.24, 8.21], "Zr93": [7.2, 0.6, 8.38], "Zr101": [3.9, 0.61, 9.32], "Zr103": [1.06, 9.59, 11.07], "Mg109": [8.51, 7.81, 10.96]}}]}